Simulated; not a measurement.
{"formula": "CuMg2V2O8", "space_group": "P2_1/c", "property": "band gap and magnetic moments under pressure", "method": {"name": "r²SCAN, from cells of slightly less and more volume with the shape and atoms relaxed, at 0 K", "program": "dft", "known_error": "In our tests of r²SCAN on nine mostly stiff crystals without moments, the gap's dE/d ln V was on average 1.0 eV from the measured one and its dE/dP 7 meV per GPa, though a soft crystal's error per GPa can be many times that, and those tests say nothing of a magnet's slopes."}, "notes": ["The remaining notes are on the crystal's structure and ground state.", "r²SCAN can choose the wrong magnetic order, or give one to a crystal that really has none."], "caution": "Some of these results are doubtful; see the notes after them.", "values": {"gap_slope_with_pressure_meV_per_GPa": -41.4, "gap_slope_with_log_volume_eV": 4.48, "least_direct_gap_slope_with_log_volume_eV": null, "log_moment_slope_with_log_volume": 0.07, "hydrostatic_bulk_modulus_GPa": 108}, "structure": {"cell": {"a": 6.388, "b": 8.12, "c": 6.162, "beta": 115.99}, "sites": [["Cu", "2a", 0, 0, 0], ["Mg", "4e", 0.2709, 0.2492, 0.3836], ["V", "4e", 0.2425, 0.6248, 0.1375], ["O", "4e", 0.0059, 0.2385, 0.0019], ["O", "4e", 0.225, 0.5025, 0.3571], ["O", "4e", 0.2461, 0.5029, 0.923], ["O", "4e", 0.4999, 0.2295, 0.2402]], "relaxed_in": "r²SCAN", "starting_structure": "a calculated one from the Materials Project"}, "ground_state": {"method": "r²SCAN", "program": "dft", "energy_above_hull_meV_per_atom": 8, "band_gap_eV": 1.38, "magnetic_order": "ferromagnetic", "kind_of_order_is_decided_in_this_method": false}, "notes_on_the_results": {"notes": ["With 2% less and more volume (steps of 0.02 in ln V), and the shape and atoms relaxed, in the same magnetic order, the pressure changes by +2.29 and −2.04 GPa, which is a bulk modulus of 108 GPa. Each 1% of volume changes a by 0.19%, b by 0.25% and c by 0.48%, and the angles too.", "The r²SCAN gap changes by −93 meV when squeezed and by +87 meV when stretched, so dE/d ln V is 4.48 eV and dE/dP is −41.4 meV per GPa.", "The least direct gap changes by −82 meV when squeezed and by +71 meV when stretched. Those make no single slope. The squeezed side alone gives a dE/d ln V of 4.08 eV and the stretched side 3.54, and neither counts as a result.", "The integral of the spin density's size, which is 0.08 μB per atom, changes by −0.13% when squeezed and by +0.16% when stretched, so d ln m/d ln V is 0.07. The net moment doesn't change.", "The remaining notes are on the crystal's structure and ground state.", "The magnetic order is undecided, since the lowest states are too close to rank with confidence.", "Without a U, the gap in r²SCAN of a compound with moments on an open d shell can be several times too narrow."]}, "run_times": {"this_property": ["r²SCAN relaxation in a fixed cell, 9 runs (26 atoms, 144 k-points, spin-polarised): from 39 s (2 steps) to 69 s (5 steps) on 16 vCPUs (AMD EPYC), summing to 8.2 min.", "r²SCAN single point with band energies, 3 runs (26 atoms, 144 k-points, spin-polarised): from 24 s to 37 s (both of those: bands at 68 k-points) on 16 vCPUs (AMD EPYC), summing to 92 s.", "Together these used 2.6 vCPU-hours."]}}